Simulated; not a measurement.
{"formula": "MgZnS2", "space_group": "I-42d", "property": "second-order optical susceptibility", "method": {"name": "r²SCAN perturbation theory to third order, for the electrons at low frequency with the ions held", "program": "The DFT code, with our own scripts for the figures over directions", "known_error": "In our tests on 17 crystals with gaps over 1.5 eV in r²SCAN, a main entry was typically 15% from the one measured with infrared light and at worst 3 times it, in NaNO₂, and small entries were far rougher."}, "notes": ["The response has local fields but no excitons, and keeps r²SCAN's own gap, which is about 3.4 eV on its k-mesh, though a mesh can miss the band edges.", "d is half of χ⁽²⁾, in Voigt's notation with x, y and z along a, b and c. Symmetry, and Kleinman's at low frequency, gives the entries that aren't listed, and all change sign in the inverted crystal.", "A powder's d is Kurtz and Perry's root mean square over orientations, which ignores phase matching. The largest d is a size, without its sign.", "Miller's ratio is the powder's d over the cube of the mean linear susceptibility.", "A direction in square brackets is a lattice vector's.", "The remaining notes are on the crystal's structure and ground state.", "The gap in r²SCAN is typically 20 to 30% too narrow, by our tests."], "structure": {"cell": {"a": 5.538, "c": 11.008}, "sites": [["Mg", "4a", 0, 0, 0], ["Zn", "4b", 0, 0, 0.5], ["S", "8d", 0.2652, 0.25, 0.125]], "relaxed_in": "r²SCAN", "starting_structure": "a calculated one from the Alexandria database"}, "values": {"powder_d_pm_per_V": 3.85, "largest_d_with_pump_and_harmonic_polarised_alike_pm_per_V": 5.26, "light_polarised_for_that_d": "along [221]", "d_pm_per_V": {"d14": 4.55}, "refractive_indices_for_light_polarised": {"across c": 2.118, "along c": 2.133}, "miller_ratio_pm_per_V": 0.089}, "ground_state": {"method": "r²SCAN", "program": "dft", "energy_above_hull_meV_per_atom": 27, "magnetic_order": "none"}, "run_times": {"this_property": ["r²SCAN DFPT Raman tensors and χ⁽²⁾ with their ground state (8 atoms, 3×3×3 k-mesh, 7×7×7 k-mesh for the density and further k-points of its own for the field's response): 42 s on 16 vCPUs (AMD EPYC)."]}}